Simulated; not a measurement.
{"formula": "Sr3Ag2Au9", "space_group": "Immm", "property": "Bader charges", "method": {"name": "r²SCAN, with Bader's analysis of the density", "program": "our DFT code", "known_error": "In our tests on over 100 crystals, our DFT code's and VASP's mean charges of an element differed by 0.01 e in the median, and by about 0.3 e at most, in perchlorates, where our DFT code's match a calculation with all the electrons."}, "notes": ["Sites are numbered by element in the order of the structure's list, and are given only where an element's atoms differ by 0.05 e or more.", "A Bader charge is not an oxidation state: in a salt it's usually smaller, and in an alloy it also counts how the atoms share the space.", "Our own script averages the atoms' charges, and gives any maximum of the density on a bond between two like atoms of a non-metal or metalloid to those atoms.", "Electrons between the atoms, as in an electride, count as an atom's unless the density has a maximum there.", "The values leave out spin–orbit coupling."], "structure": {"cell": {"a": 4.602, "b": 9.923, "c": 13.71}, "sites": [["Sr", "2a", 0, 0, 0], ["Sr", "4i", 0, 0, 0.2975], ["Ag", "4h", 0, 0.1854, 0.5], ["Au", "2d", 0.5, 0, 0.5], ["Au", "8l", 0, 0.2809, 0.1259], ["Au", "8l", 0, 0.3627, 0.3357]], "relaxed_in": "r²SCAN", "starting_structure": "a calculated one from the Alexandria database"}, "values": {"mean_charges_e": {"Sr": 1.48, "Ag": 0.08, "Au": -0.51}, "charges_of_unlike_sites_e": {"Au1": -0.38, "Au2": -0.49, "Au3": -0.57}, "mean_basin_volumes_Å3": {"Sr": 18.5, "Ag": 18.9, "Au": 24.4}}, "ground_state": {"method": "r²SCAN", "program": "our DFT code", "energy_above_hull_meV_per_atom": 11, "magnetic_order": "none"}, "run_times": {"this_property": ["Our DFT code, r²SCAN single point with Bader charges (14 atoms, 288 k-points): 21 s on 16 vCPUs (Intel Xeon)."]}}